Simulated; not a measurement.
{"step": "Si2H6* + I* → SiH3SiH2* + HI*", "covered_by": "I*, 10 in the cell, or 6.5 a nm²", "face": "TaSi₂(10-12)", "about": "Part of a network of reactions for the thermal atomic layer deposition of TaSi2 on itself. The slab was cut from the crystal at rev-vdW-DF2's lattice (a = 4.800, c = 6.586 Å), and is 7.6 Å thick, with its lowest 52% of atoms held and Si outermost. In rev-vdW-DF2 it had the lowest surface energy of 24 endings of 6 low-index faces that aren't polar, each in its smallest cell, at chemical potentials midway between those of the film's equilibria with its two neighbouring solids. In rev-vdW-DF2's tests of this slab with Cl, CO and an adatom, a finer k-mesh than the energies' moved an energy of adsorption by up to 0.009 eV (0.6%), a wider cell (where the site was the same) by 0.01 eV (0.7%), and more held layers by 0.06 eV (3.8%), where the percentages are of those energies' mean size.", "method": "Plane-wave PAW DFT in our DFT code. rev-vdW-DF2 made the structures and vibrations, from starts that learned potentials proposed, and r²SCAN+rVV10, optB88-vdW and RPBE are single points on those structures. optB88-vdW is close kin to rev-vdW-DF2, so their agreement shows little. RPBE has no dispersion, so it binds large fragments too weakly, to the slab and to each other. A star marks what is adsorbed. Energies are electronic, with no zero-point energy unless they say so. PET-MAD ran with D3 dispersion. The slab is Ta27Si60, with its lowest 45 atoms held, in a cell of 1.53 nm² by 27.5 Å, with a dipole correction. Its k-mesh is 2×2 shifted for structures and 3×3 shifted for energies, which are extrapolated from a Gaussian smearing of 0.2 eV. Each energy had a search for lower electronic states. rev-vdW-DF2's also tested for a magnet, and the other methods have spin only where it found one. In a bond or a structure the slab's atoms are marked (s) and the layer's (l), and z is from the slab's highest atom under the layer alone. Atoms count as bonded within 1.22 times the sum of their covalent radii plus 0.1 Å, and hollows of different stacking aren't told apart. Wavenumbers are with the slab held still, so by the reduced mass the stretch of a bond to one of its atoms is too low, by up to about half where that atom is much the lighter. The layer is held still too, so the stretch of a heavy atom's bond to one of its light atoms can be several times too low. The layer's copies are spectators, and whatever the equation names is added to them. Every structure has that same count, which stay whole on the slab but are arranged anew, and its energy is taken against the layer alone, as its own search arranged it, which needn't be the lowest way. What is added can squeeze the spectators into the rest of a small cell, which can cost more than on a wide face at this coverage. Only a metal atom that is added, bare or in a complex, may bond to spectators, and not if one of its ligands is their like. Any other bond to one counts as another species, and so as another step. Whether such a layer would form, or last at a process's temperature, isn't tested here. Each reactant and product is at its lowest found, in a cell of its own with the whole layer. But Si2H6* was sought by landing the free molecule, so a lower form may lie behind a barrier. A path may pass through such a form, and the values still count from the given one.", "the_layer_alone_in_rev-vdW-DF2": {"copies_by_their_bonds": {"I to 1 Si and 1 Ta": 5, "I to 1 Si": 4, "I to 1 Ta": 1}, "it_rebuilds_the_face": "It moves atoms of the slab by up to about 0.8 Å."}, "search": "The learned potential PET-MAD began 36 scans and 80 guesses with the bonds half made, tried tops in 64 further arrangements of the spectators, and refined the lowest. A further search put DFT's top on the clean face among the spectators. DFT tried only the lowest few paths, and a lower one may exist. Moves between sites, of the spectators too, are taken to be faster than the step.", "known_errors": ["Against 15 barriers of small molecules on Ru, Rh, Ir and NiAl, derived from measurements (three are those of functionals that match molecular beams, one of them RPBE), the mean absolute error was 0.41 eV (46% of the mean size) in rev-vdW-DF2, 0.50 (55%) in r²SCAN+rVV10, 0.35 (39%) in optB88-vdW and 0.16 (18%) in RPBE. On average rev-vdW-DF2 put the 7 from the gas 0.56 eV (77%) too low, the 5 splittings on the surface 0.29 eV (31%) too low and the 3 recombinations 0.28 eV (22%) too high. In rev-vdW-DF2, 29 differences between them of over 0.2 eV (0.87 on average) were 58% off, and 86% had the right sign. So rev-vdW-DF2 missed our pass mark (0.2 eV and 25%, with differences under 50% off and 85% right in sign). RPBE met it. Trends between faces are barely tested. No measured case had a halogen, a precursor or a large ligand, or was on Mo or a silicide.", "That check is of clean faces. Among spectators only two values were checked, water's binding among O on Ru and CO's barrier to burning among O on Rh (with 0.44 of a layer, against the measured 0.5), and the mean absolute error was 0.18 eV (20% of the mean size) in rev-vdW-DF2, 0.33 (37%) in r²SCAN+rVV10, 0.18 (21%) in optB88-vdW and 0.27 (30%) in RPBE. These are too few for a pass.", "A lower arrangement may exist. A fragment that is no step's reactant has seldom had such a start.", "Of 161 random states and tops on covered faces, a search twice as long from another seed found one lower by over 0.1 eV for 29 (18%), by 1.12 eV at most, and only a higher one for 25. It found one for 1 of the 2 that had none.", "In 14 random cases with no spin in the narrower cells, VASP's r²SCAN+rVV10 gave the saddles' heights over their two ends within 0.008 eV of this program's on average (1.0% of their mean size), and 0.04 eV at worst."], "outcome": "On the lowest proposed path DFT couldn't converge this step's saddle, so the barrier is only an estimate, which may be too high or too low. The top is no stationary point: DFT relaxed it with its reacting coordinates held where PET-MAD's path was highest, and with springs on any other bond within the adsorbate that was about to part. ", "top_above_the_reactants_eV": {"clean": {"rev-vdW-DF2": 1.32, "r²SCAN+rVV10": 1.5, "optB88-vdW": 1.28, "RPBE": 1.07}}, "top_above_the_products_eV": {"clean": {"rev-vdW-DF2": 0.11, "r²SCAN+rVV10": 0.21, "optB88-vdW": -0.05, "RPBE": 0.17}}, "reaction_energy_eV": {"covered": {"rev-vdW-DF2": 0.8, "r²SCAN+rVV10": 0.76, "optB88-vdW": 0.86, "RPBE": 0.9, "range": "0.14 eV, 17% of their mean size (0.10 eV without RPBE)", "signs": "agree"}}, "in_rev-vdW-DF2": {"apart": {"Si2H6*": "it lies clear of the slab", "I*": "I to 1 Si and 2 Ta", "HI*": "it lies clear of the slab", "SiH3SiH2*": "Si to 1 Si"}, "at_the_top": {"bonds_to_the_slab_Å": {"Si5–Ta(s)": [2.65], "Si5–Si(s)": [2.79], "H8–Ta(s)": [1.96], "I9–Ta(s)": [2.89, 2.92], "I9–Si(s)": [3.01]}, "own_bonds_Å": {"Si1–H2": 1.49, "Si1–H3": 1.5, "Si1–H4": 1.5, "Si1–Si5": 2.36, "Si5–H6": 1.51, "Si5–H8": 1.64, "H7–I9": 1.74}, "bader_charge_e": -0.21, "bader_charges_e": {"Si1": 2.0, "H2": -0.65, "H3": -0.65, "H4": -0.64, "Si5": 0.94, "H6": -0.65, "H7": -0.03, "H8": -0.58, "I9": 0.05}, "work_function_eV": {"the_layer_alone": 4.92, "with_it": 4.79}, "wavenumbers_cm-1": "15i 79 93 109 125 134 138 191 203 361 424 459 497 519 538 643 795 840 898 906 1219 1413 1440 2009 2114 2132 2178", "to_the_nearest_spectators_Å": ["H7–I(l) 2.35", "I9–I(l) 3.38", "I9–I(l) 3.45"]}}, "notes": ["Si2H6* is bound differently on the clean face (Si to 1 Si and 2 Ta; H to 1 Ta; Si to 1 Si and 1 Ta; H to 1 Si), so the two faces' values are of unlike states.", "Where a top lies below the reactants or the products, the barrier is only the rise to the higher of those."], "doubts": ["Some of these results are doubtful; see the notes after them."], "notes_on_the_results": {"doubts": ["Si2H6*, with the layer, moves an atom of the slab by about 0.89 Å, so it doesn't simply lie on the face as that was cut.", "In rev-vdW-DF2 1 of 6 starts of Si2H6* didn't stay as they were. The lowest of those became SiH3SiH2* + H*, 0.58 eV above the given state, which may be short-lived.", "On PET-MAD 13 of 40 starts of Si2H6* on the clean face broke up, so it may split as it lands. Its state is only the lowest that stayed whole.", "I* on the clean face moves an atom of the slab by 1.39 Å, so it doesn't simply lie on the face as that was cut.", "HI*, with the layer, moves an atom of the slab by about 0.88 Å, so it doesn't simply lie on the face as that was cut.", "In rev-vdW-DF2 2 of 5 starts of HI* didn't stay as they were. The lowest of those bonded to a spectator, or changed or pushed off one, 0.02 eV below the given state, which may be short-lived.", "SiH3SiH2*, with the layer, moves an atom of the slab by about 0.81 Å, so it doesn't simply lie on the face as that was cut.", "In rev-vdW-DF2 2 of 6 starts of SiH3SiH2* didn't stay as they were. The lowest of those bonded to a spectator, or changed or pushed off one, 0.11 eV below the given state, which may be short-lived.", "The top, with the layer, moves an atom of the slab by about 1.08 Å, so it doesn't simply lie on the face as that was cut."]}, "run_times": ["a search for a fragment's layers with the learned potential PET-MAD (103 atoms): 1,424 s on 16 vCPUs (AMD EPYC).", "anneals by molecular dynamics, and relaxations with a learned potential, and not DFT (97 atoms): 120 s on one shared H100.", "relaxations with a learned potential, and not DFT (97 atoms): 1 s on one shared H100.", "rev-vdW-DF2 relaxation of a slab in our DFT code, 5 runs (97 atoms): 125 to 273 s each on 16 vCPUs (AMD EPYC).", "rev-vdW-DF2 single point on a slab in our DFT code, with a search for lower electronic states, 4 runs (97 to 106 atoms): 62 to 442 s each on 16 vCPUs (AMD EPYC).", "a search for a fragment's poses with the learned potential PET-MAD (95 atoms): 487 s on 16 vCPUs (AMD EPYC).", "a search for a step's saddles with the learned potential PET-MAD, 3 runs (96 to 106 atoms): 903 to 4,405 s each on 16 vCPUs (AMD EPYC).", "a search for a fragment's poses among spectators with the learned potential PET-MAD (105 atoms): 1,037 s on 16 vCPUs (AMD EPYC).", "rev-vdW-DF2 search for a saddle and its ends in our DFT code, with the learned potential PET-MAD choosing the steps (106 atoms): 4,928 s on 16 vCPUs (AMD EPYC).", "r²SCAN+rVV10 single point on a slab in our DFT code, with a search for lower electronic states, 2 runs (97 to 106 atoms): 335 to 395 s each on 16 vCPUs (AMD EPYC).", "optB88-vdW single point on a slab in our DFT code, with a search for lower electronic states, 2 runs (97 to 106 atoms): 115 to 117 s each on 16 vCPUs (AMD EPYC).", "RPBE single point on a slab in our DFT code, with a search for lower electronic states, 2 runs (97 to 106 atoms): 93 to 103 s each on 16 vCPUs (AMD EPYC).", "rev-vdW-DF2 force constants of an adsorbate by finite differences in our DFT code, 2 runs (106 atoms): 828 to 1,126 s each on 16 vCPUs (AMD EPYC)."]}